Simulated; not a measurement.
{"formula": "BaAg4F12", "space_group": "Im-3m", "property": "orbital make-up of the electronic states", "method": {"name": "r²SCAN, with Löwdin's projections of the states", "program": "our DFT code", "known_error": "In our tests on 61 crystals, our DFT code and VASP agreed within 0.05 eV on a centre and 1 point on a share nine times in ten, but another choice of orbitals often changes a share by 10 to 60% of itself, and typically moves a centre by 0.1 eV, or by 0.3 for an early metal's d and 0.7 for a metal's p."}, "notes": ["Our DFT code projects the states on free atoms' orbitals, made orthogonal by Löwdin's method, and our own script averages over energy, so counts and shares are approximate.", "A shell's centre is the mean energy of the middle 80% of its filled states, over all its element's atoms, and its marks are the means around their 10% and 90% points. Its count includes its share of the bonds, so a formally empty shell has one too.", "What a shell has below the lowest energy that is counted, as in the 2s bands of N, O and F, is left out, so its count can be short.", "Energies are from the Fermi level, and states are counted down to −12 eV, or −17 for Ba 5p. A shell may have gaps between its marks, so its centre is a mean and needn't be a level. Weight in a distant band can pull a mark far out, and the centre too.", "Densities of states are of both spins, and are converged to about 5%, except beside narrow peaks and in dips. Those at the Fermi level are averaged over about 0.1 eV, so beside a steep edge they take in its tail.", "The rest of the states lies in shells that aren't named, such as most elements' outer s, or in no orbital, as between the atoms. Most metals' empty p shells aren't projected on, so their neighbours' counts and shares take in part of that weight.", "The empty d shell of Ba is projected on for the shares, and not for the counts.", "The d shell of Ba is wide enough to take in part of the neighbours' states, so its weight at the Fermi level can be too high.", "These states are calculated without spin–orbit coupling, which would split Ba 5p."], "caution": "The crystal's structure or ground state is in some doubt; see the notes after the results.", "structure": {"cell": {"a": 8.399}, "sites": [["Ag", "8c", 0.25, 0.25, 0.25], ["Ba", "2a", 0, 0, 0], ["F", "24h", 0, 0.2365, 0.2365]], "relaxed_in": "r²SCAN", "starting_structure": "a calculated one from the Open Quantum Materials Database"}, "values": {"filled_shells": {"Ag 4d": {"electrons_per_atom": 9.1, "centre_eV": -3.23, "lower_mark_eV": -5.8, "upper_mark_eV": -1.2}, "Ba 5p": {"electrons_per_atom": 6.0, "centre_eV": -10.26, "lower_mark_eV": -10.3, "upper_mark_eV": -9.1}, "F 2p": {"electrons_per_atom": 5.6, "centre_eV": -3.36, "lower_mark_eV": -5.7, "upper_mark_eV": -1.7}}, "states_at_the_fermi_level_per_eV_per_atom": 0.33, "mean_states_per_eV_per_atom_in_ranges_from_the_fermi_level": {"−1.5 to 0 eV": 0.33, "−0.3 to 0 eV": 0.29, "0 to 0.3 eV": 0.3, "0 to 1.5 eV": 0.24}, "shares_at_the_fermi_level_percent": {"Ag 4d": 53, "F 2p": 43, "the rest": 4}, "states_at_the_fermi_level_per_eV_per_atom_of_its_element": {"Ag 4d": 0.75, "Ba 5d": 0.006, "F 2p": 0.2}}, "ground_state": {"method": "r²SCAN", "program": "our DFT code", "energy_above_hull_meV_per_atom": 32, "magnetic_order": "none"}, "notes_on_the_results": {"notes": ["Within 1.5 eV of the Fermi level the density of states, per eV and atom and averaged over about 0.1 eV, is highest (1.11) at the lower end of that range. Within 1.5 eV of the Fermi level it is lowest (0.000) at the upper end of that range.", "The remaining notes are on the crystal's structure and ground state.", "By the formula's charges, there are holes on its Ag or its anions, which r²SCAN may spread too far. So the real crystal may have moments or a gap, as most other salts with such holes do in our calculations."]}, "run_times": {"this_property": ["Our DFT code, r²SCAN single point with density of states, 2 runs (17 atoms, 6×6×6 k-mesh, 11×11×11 k-mesh for the density of states): 12 to 13 s each on 16 vCPUs (AMD EPYC).", "Of these, the runs added for the analysis of the shells (methods run: r²SCAN) used 3.2 vCPU-minutes.", "Of these, the runs added for the analysis of the Fermi level (methods run: r²SCAN) used 3.5 vCPU-minutes.", "A calculation may also rest on runs that weren't added for it."]}}